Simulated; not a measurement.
{"formula": "Co8IrS8", "space_group": "Fm-3m", "property": "relaxed structure and formation energy", "method": {"name": "r²SCAN", "program": "dft", "known_error": "On magnetic metals in our tests, it missed measured formation enthalpies by 0.08 eV per atom and volumes by 2% on average. Its competing phases and elements may have used any of our builds. Put on one zero, their energies agreed within 0.13 meV per atom in nine of ten, but about one magnetic run in fifty ended in another state."}, "notes": ["A learned potential took the relaxation's first steps, and DFT finished it. No distortion of lower symmetry was looked for, except any that an order of spins or orbitals brings, so the crystal may be unstable against one.", "The values with spin–orbit coupling rest on a further run, with no atom moved and the spins started along c. All the others leave it out.", "The hull is built from a list of measured and predicted phases of these elements, in the same method. Most of those were relaxed by a learned potential and then loosely by DFT, which in a few left the potential's cell as it was.", "In our tests the cohesive energies of 22 transition metals missed by 0.4 eV per atom on average, and a compound carries its elements' errors in proportion.", "The states at the Fermi level are averaged over about 0.1 eV.", "A label such as S1 counts that element's sites, in the structure's order.", "The formation energy is relative to ferromagnetic fcc Co (lower in r²SCAN than its usual form), fcc Ir and orthorhombic S₈.", "Our list of phases has no other structure of this formula, so none was compared."], "caution": "Some of these results are doubtful; see the notes after them.", "structure": {"cell": {"a": 9.816}, "sites": [["Co", "32f", 0.3741, 0.3741, 0.3741], ["Ir", "4a", 0, 0, 0], ["S", "8c", 0.25, 0.25, 0.25], ["S", "24e", 0.2429, 0, 0]], "relaxed_in": "r²SCAN", "before_relaxation": {"source": "a guess, made by putting other elements into another crystal's structure, and relaxing or resizing it with learned potentials", "space_group": "Fm-3m", "cell": {"a": 9.797}, "sites": [["Co", "32f", 0.3739, 0.3739, 0.3739], ["Ir", "4a", 0, 0, 0], ["S", "8c", 0.25, 0.25, 0.25], ["S", "24e", 0.2427, 0, 0]]}}, "values": {"formation_energy_eV_per_atom": -0.452, "energy_above_hull_meV_per_atom": 29, "cohesive_energy_eV_per_atom": 4.49, "band_gap_eV": 0.0, "states_at_fermi_level_per_eV_per_atom": 0.28, "unenhanced_sommerfeld_coefficient_mJ_per_K2_per_mol_of_atoms": 0.66, "density_g_per_cm3": 6.46, "volume_Å3_per_atom": 13.91, "magnetic_order": "antiferromagnetic", "kind_of_order_is_decided_in_this_method": false, "net_moment_μB_per_formula_unit": 0.0, "formation_energy_with_spin_orbit_eV_per_atom": -0.45, "band_gap_with_spin_orbit_eV": 0.0, "states_at_fermi_level_with_spin_orbit_per_eV_per_atom": 0.28, "dimensions_of_bonding": 3, "is_polar": false, "nearest_neighbours_Å": {"Co–S": 2.11, "Ir–S": 2.38}, "neighbours": {"Co": "4 S (1 at 2.11 and 3 at 2.17 Å) and 3 Co at 2.47 Å [CoS₄ tetrahedron]", "Ir": "6 S at 2.38 Å [IrS₆ octahedron]", "S1": "4 Co at 2.11 Å", "S2": "4 Co at 2.17 Å and 1 Ir at 2.38 Å"}, "lowest_mixture_of_other_formulas": [{"formula": "CoS", "space_group": "F-43m", "share_of_atoms": 0.941, "formation_energy_eV_per_atom": -0.51, "structure_is_from": "our own calculations"}, {"formula": "Ir", "share_of_atoms": 0.059}], "energy_above_that_mixture_meV_per_atom": 29}, "notes_on_the_results": {"notes": ["Through its 4 S, Co shares edges with 3 Co, and corners with 6 Co (Co–S–Co 107 to 109°) and 3 Ir. Through its 6 S, Ir shares corners with 24 Co.", "The relaxed crystal is itself among the listed phases, one built by analogy with a form of Co₈RhS₈.", "The magnetic order is undecided, since the lowest states are too close to rank with confidence. DFT often gives a metal weak moments that the real one lacks, so this one's may not be real."]}, "run_times": {"relaxation_and_ground_state": ["The learned potential PET-OMat, first guess at the structure, which DFT may not use (17 atoms): 14 s on 4 vCPUs (AMD EPYC).", "r²SCAN single point, 16 runs (17 atoms): from 8 s (5×5×5 k-mesh, light settings) to 43 s (5×5×5 k-mesh, spin-polarised, light settings) on 4 vCPUs (AMD EPYC), summing to 6.2 min.", "r²SCAN single point, 17 runs (spin-polarised): from 10 s (17 atoms, 5×5×5 k-mesh, light settings) to 50 s (34 atoms, 108 k-points, light settings) on 16 vCPUs, summing to 8.1 min.", "r²SCAN relaxation, 9 runs: from 10 s (17 atoms, 6×6×6 k-mesh, 5 steps) to 77 s (34 atoms, 72 k-points, spin-polarised, 9 steps) on 16 vCPUs, summing to 4.8 min.", "r²SCAN single point with band energies (17 atoms, 7×7×7 k-mesh, bands at 106 k-points, spin-polarised): 38 s on 16 vCPUs (AMD EPYC).", "r²SCAN single point with density of states (17 atoms, 75 k-points, 600-point k-mesh for the density of states, spin-polarised): 21 s on 16 vCPUs (AMD EPYC).", "r²SCAN+SOC single point with density of states (17 atoms, 75 k-points, 600-point k-mesh for the density of states): 43 s on 16 vCPUs (AMD EPYC).", "Together these used 4.3 vCPU-hours."]}}